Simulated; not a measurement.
{"fragment": "Mo(N(CH3)2)(NH3)", "formula": "MoC2H9N2", "face": "β-Mo₂N(001)", "about": "Part of a network of reactions for the thermal atomic layer deposition of Mo2N on itself. The slab was cut from the crystal at rev-vdW-DF2's lattice (a = 4.244, c = 7.987 Å), and is 10.3 Å thick, with its lowest 67% of atoms held and Mo and N outermost. In rev-vdW-DF2 it had the lowest surface energy of 12 endings with the film's own formula, of 8 low-index faces that aren't polar, each in its smallest cell. In rev-vdW-DF2's tests of this slab with Cl, CO and an adatom, a finer k-mesh than the energies' moved an energy of adsorption by up to 0.03 eV (1.3%), a wider cell (where the site was the same) by 0.01 eV (0.4%), and more held layers by 0.01 eV (0.6%), where the percentages are of those energies' mean size. In rev-vdW-DF2 3.5% of the bulk crystal's phonon modes are imaginary, down to 125i cm⁻¹, so it may distort, though this slab didn't. By that functional's static energies this ending would take up more N wherever the film is stable, so a lone fragment here binds to a face that would probably be partly covered. Vibrations are taken on a rigid slab, so by the reduced mass the stretch of a bond to one of its N, other than H's, can be a quarter or more too low. The film is taken to be this form of the crystal, though it may grow in another, or be amorphous.", "method": "Plane-wave PAW DFT. rev-vdW-DF2 made the structures and vibrations, from starts that learned potentials proposed, and r²SCAN+rVV10, optB88-vdW and RPBE are single points on those structures. optB88-vdW is close kin to rev-vdW-DF2, so their agreement shows little, and RPBE has no dispersion, so it binds large fragments too weakly. A star marks what is adsorbed. Each fragment is alone in its cell on a clean face, where a film that grows is crowded and rough. Energies are electronic, with no zero-point energy unless they say so. The slab is Mo72N36, with its lowest 72 atoms held, in a cell of 1.08 nm² by 27.5 Å, with a dipole correction. Its k-mesh is 2×2 shifted for structures and 3×3 shifted for energies, which are extrapolated from a Gaussian smearing of 0.2 eV. Each energy had a search for lower electronic states. rev-vdW-DF2's also tested for a magnet, and the other methods have spin only where it found one. Free molecules and solids were relaxed in rev-vdW-DF2 too, in cells and meshes of their own, and each method has one cutoff for them and the slab. Atoms count as bonded within 1.22 times the sum of their covalent radii plus 0.1 Å, and hollows of different stacking aren't told apart. Wavenumbers are with the slab held still, so by the reduced mass the stretch of a bond to one of its atoms is too low, by up to about half where that atom is much the lighter.", "search": "The learned potential PET-MAD relaxed 112 starts, which were made by docking it at random sites. It then tried 96 changes to the lowest. Another learned potential relaxed 144 more starts. DFT relaxed 5 of the proposed structures.", "known_errors": ["Against 9 binding energies of H, O and small molecules on Ru, Rh and Ir, derived from measurements, the mean absolute error was 0.33 eV (29% of the mean size) in rev-vdW-DF2, 0.49 (43%) in r²SCAN+rVV10, 0.33 (29%) in optB88-vdW and 0.29 (25%) in RPBE. In rev-vdW-DF2, all of them were too strong. RPBE's error is mostly that of NH₃ and two alkanes, which it binds too weakly or not at all. In rev-vdW-DF2, 7 differences between them of over 0.2 eV (0.61 on average) were 25% off, and 100% had the right sign. So rev-vdW-DF2 missed our pass mark (0.2 eV and 25%, with differences under 50% off and 85% right in sign). Trends between faces are barely tested. No measured case had a halogen, a precursor or a large ligand, or was on Mo or a compound.", "In all 26 whole reactions that were checked against tabulated enthalpies (of metal halides, carbonyls and RuO₄), all four methods put the way from the gaseous precursor to the film too far uphill, by a mean 1.6 to 1.9 eV a molecule (47% to 57% of the mean size). Their spread doesn't show this error, and how it's shared among the steps is unknown.", "A random 75 early fragments were searched again, about three times as hard and from another seed. In rev-vdW-DF2 that found a state over 0.1 eV lower (3% of a mean formation energy) in 6 of them, by at most 0.8 eV. The larger ones among them had had about 50 to 65 starts on PET-MAD, where later ones have 112."], "first_starts_that_became_something_else_on_PET-MAD": {"Mo(N(CH3)2)* + NH3*": 5, "MoH(N(CH3)2)(NH2)*": 1}, "formation_energy_eV": {"reaction": "Mo(solid) + 2 CH4(g) + 2 NH3(g) → Mo(N(CH3)2)(NH3)* + 2.5 H2(g)", "rev-vdW-DF2": 0.94, "r²SCAN+rVV10": 1.08, "optB88-vdW": 0.75, "RPBE": 2.73, "range": "1.98 eV, 144% of their mean size (0.33 eV without RPBE)", "signs": "agree"}, "in_rev-vdW-DF2": {"bonded": "Mo to 4 Mo; N to 1 Mo", "bonds_to_the_slab_Å": {"Mo1–Mo(s)": [2.27, 2.66, 2.97, 3.29], "N6–Mo(s)": [2.19]}, "own_bonds_Å": {"Mo1–N6": 2.12, "C2–N6": 1.48, "N6–C7": 1.47, "Mo1–N11": 2.25}, "bader_charge_e": 0.05, "bader_charges_e": {"Mo1": 0.55, "C2": 0.28, "N6": -1.09, "C7": 0.3, "N11": -1.1}, "work_function_eV": {"clean": 4.15, "with_it": 2.99}, "d_band_centre_of_the_bonded_atoms_when_clean_eV": -0.3, "largest_move_of_a_slab_atom_Å": 0.17, "wavenumbers_cm-1": "67 89 95 109 133 168 174 178 216 230 259 278 298 363 462 499 550 576 888 1003 1058 1102 1114 1171 1187 1368 1392 1411 1420 1431 1434 1563 1569 2854 2870 2898 2918 2979 3013 3215 3357 3419", "poses_and_their_eV_above_it_on_the_structures_mesh": [["Mo to 4 Mo; N to 1 Mo", 0.0], ["Mo to 5 Mo and 1 N; N to 1 Mo", 0.02], ["Mo to 4 Mo; N to 1 Mo", 0.05], ["Mo to 5 Mo; N to 1 Mo", 0.16]], "structure_Å": "Mo1 0.00 0.00 1.59; C2 1.60 -2.19 2.75; H3 2.53 -2.78 2.83; H4 0.84 -2.80 2.24; H5 1.25 -1.96 3.78; N6 1.85 -0.95 1.99; C7 2.80 -0.13 2.77; H8 3.79 -0.63 2.81; H9 2.93 0.86 2.32; H10 2.44 0.00 3.81; N11 -1.78 0.27 2.92; H12 -1.78 1.09 3.54; H13 -2.01 -0.56 3.48; H14 -2.56 0.40 2.25; Mo(s) 2.07 1.74 -0.29; Mo(s) -0.82 -1.16 -0.19; Mo(s) 2.11 -1.13 -0.18; Mo(s) -0.75 1.80 -0.23"}, "run_times": ["a search for a fragment's poses with the learned potential PET-MAD (122 atoms): 1,166 s on 16 vCPUs (AMD EPYC).", "relaxations with a learned potential, and not DFT (122 atoms): 30 s on one shared H100.", "rev-vdW-DF2 relaxation of a slab, 6 runs (108 to 122 atoms): 56 to 855 s each on 16 vCPUs (AMD EPYC, Intel Xeon).", "rev-vdW-DF2 single point on a slab, with a search for lower electronic states, 4 runs (108 to 122 atoms): 31 to 1,487 s each on 16 vCPUs (AMD EPYC, Intel Xeon).", "r²SCAN+rVV10 single point on a slab, with a search for lower electronic states, 2 runs (108 to 122 atoms): 227 to 565 s each on 16 vCPUs (AMD EPYC, Intel Xeon).", "optB88-vdW single point on a slab, with a search for lower electronic states, 2 runs (108 to 122 atoms): 79 to 95 s each on 16 vCPUs (AMD EPYC, Intel Xeon).", "RPBE single point on a slab, with a search for lower electronic states, 2 runs (108 to 122 atoms): 122 to 304 s each on 16 vCPUs (Intel Xeon).", "rev-vdW-DF2 force constants of an adsorbate by finite differences in the DFT code, 3 runs (122 atoms): 502 to 1,456 s each on 16 vCPUs (AMD EPYC, Intel Xeon)."]}